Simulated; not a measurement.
{"film": "amorphous In–Ga–Zn oxide (In:Ga:Zn = 2:1:1)", "defect": "one H in an oxygen vacancy", "series": "Single H atoms in oxygen vacancies in amorphous In–Ga–Zn oxide (In:Ga:Zn = 2:1:1), from site to site", "method": "Plane-wave PAW DFT in our DFT code, at the one k-point (¼, ¼, ¼) and at the film's own fixed lattice. r²SCAN found the structures, with the middle of a smooth cutoff at 330 eV in the searches and then at 540 eV. HSE06, DD-PBE0 and HISS are single points at those structures, at 510 eV. DD-PBE0 has 1/ε∞ = 0.267 of exact exchange, by the film's calculated ε∞, and HISS is a double range-separated hybrid. An even number of electrons was relaxed without spin, and then tested for a lower magnetic state in r²SCAN, but in the hybrids only at saddles with a narrow gap. \"HSE06, relaxed\" is no single point, but has each structure converged again in HSE06. At each charge DFT relaxed starting structures about the site, and for a full shell that stayed there a learned potential proposed more. The lowest form at the site was taken, which needn't be the lowest in the cell. Where hops were searched, it then settled, step by step, into any lower minimum that it reaches with its electrons kept, either over less than 0.2 eV or, if that minimum is no hop away, by a way no higher than its lowest hop. Values are for the settled form unless they say otherwise. Only forms with the H on metal were searched, and a hydroxyl beside trapped electrons may lie lower. Further electrons count as the defect's if a metal within 4.2 Å of the H has a good share of them, so their trap may be a new bond beside it. Some starts at −1 moved metals or an O by 1 to 3 Å to make room for one, and how fast such a form arises is unknown. The learned potential followed up only the first round of those starts, and only where that gave a new or lower form. A formation energy has the Fermi level at the conduction edge, counts O from ½O₂ and H from ½H₂ at rest, and has Kumagai and Oba's correction for a charge's images. A level (q/q′) is the Fermi level at which those charges tie. Levels are counted from the same method's conduction edge in the perfect cell, with its atoms at rest, so a negative one is in the gap and a positive one in the band. That edge is at Γ, from a 2×2×2 mesh. Electrons that spread over more than a quarter of the atoms are the band's, and give no value. Atoms' shares and charges, lengths and harmonic wavenumbers are r²SCAN's. A free energy adds the ideal gas and three modes for each atom that comes or goes, and no other change in the film's vibrations or edges. To see whether the glass itself had relaxed, each full shell's form was undone, with any missing O put back in the best of up to 25 holes. A form one hop away wasn't, and may include such a gain. It's the end of one of the lowest few hops, and others may end lower. In, Ga and Zn count as bonded to O within 2.65, 2.35 and 2.5 Å, and to H within 2.45, 2.2 and 2.25. A bond to O is broken or made if it passes that by 0.15 Å on both sides. Coordinates are in Å from the O, the vacant site, the H or the middle of two H.", "film's_making": "The film is modelled by 8 cubic, periodic and stoichiometric cells of 171 atoms, with no surface and no hydrogen of their own. A learned potential cooled each from a melt, at 10 K/ps from 1,900 to 700 K, at no pressure. r²SCAN relaxed the cells to zero pressure, though a cube keeps a shear stress of about 1 GPa, and aged them: it put a vacancy (neutral, and +2) or a proton at each O, or a hydride beside each metal atom, relaxed, undid that and relaxed again, and kept any form that was over 0.04 eV lower with no O–O or metal–metal bond. A wider search can still find lower ones. A sputtered or ALD film isn't made so, and its structure may differ.", "known_errors": "At 34 sites r²SCAN's search was repeated with twice the effort and another seed. Of their 60 forms, 49 kept their energy within 0.05 eV. Seven came out lower, by up to 0.4 eV (about 30% of r²SCAN's gap), and four higher, by up to 0.75. Forms in five compositions were relaxed again in cells eight times as large, in r²SCAN at the lower cutoff and with no new search. Some bare vacancies then gave their electrons to the band, and fell by 0.4 to 1.5 eV (30% of r²SCAN's gap or more), so the small cell can hold forms that a film wouldn't. They were all three neutral ones whose filled level lay within 0.3 eV of the conduction edge, three of 13 from there to 0.7, and seven of nine at +1 within 0.6, but none of 13 deeper forms. With electrons kept at the defect, 39 levels moved by 0.05 eV (root mean square; 4% of that gap), and 81 formation energies by 0.06, but 20 others, in which more than five atoms move over 0.5 Å, by 0.18 (15%). At the same structures, 16 r²SCAN levels differed in VASP by 0.04 eV, and 40 formation energies by 0.07 (root mean squares; 3 and 5% of the gap). From each method's conduction edge, 29 levels lay on average 0.57 eV higher in r²SCAN than in the RPA with G₀W₀'s edge, and 0.40 higher in HSE06 (19 and 14% of G₀W₀'s gap). DD-PBE0's and HISS's differed from the RPA's by 2 and 5% of it (root mean squares), though their gaps are 17% wider. Those tests were made before starts that rearrange the film were added at −1. With about twice the starts, that form's energy then stayed within 0.05 eV at 11 of 16 sites, fell at two, by up to 0.7 eV (about half of r²SCAN's gap), and rose at three, by up to 0.5. In cells eight times as large, 20 forms with two electrons trapped beside one H were relaxed again too. Five of the nine whose filled level lay over r²SCAN's conduction edge or within 0.3 eV of it gave them to the band, but none of 11 deeper ones. With their electrons kept, their levels moved by 0.05 eV (root mean square; 3% of r²SCAN's gap). ", "lab_check": "We found no measured thermodynamic level or formation energy of this defect in an amorphous film, so those and their trends with composition are unchecked. In crystalline ZnO, r²SCAN makes H on an O site a shallow donor, as is observed. Five of hydrogen's harmonic wavenumbers in crystalline ZnO and In₂O₃ were 5.3% from measured ones in r²SCAN (root mean square, with the stretches' anharmonicity taken out), which just misses our bar of 5%. This defect's two were 8% low and 5% high. HSE06's gap of amorphous InGaZnO₄ is 21% under measured ones, and DD-PBE0's and HISS's are 8 to 9% over.", "cell": {"atoms": "In36 Ga18 Zn18 O99", "side_Å": 13.0, "film's_density_g/cm³": 6.1}, "site": "cell 4, site 79 (In2Ga), an O that was chosen at random, apart from its cell's others", "that_O_in_the_perfect_film": {"its_metals_(and_how_many_O_each_has)": "Ga at 1.87 Å (4 O), In at 2.10 Å (5 O), In at 2.25 Å (6 O)", "Bader_charge_e": -1.3, "electron's_potential_energy_over_the_mean_at_O_eV": -0.12, "atoms_within_3.5_Å_xyz": "O 0.00 0.00 0.00; Ga 0.81 -0.37 -1.65; In -0.37 -1.46 1.46; In -0.85 1.87 0.91; Zn 2.44 0.52 0.81; O 0.06 0.96 -2.64; O 2.61 -0.19 -1.08; O 1.20 2.02 1.64; O -2.23 -1.91 0.41; O -0.52 0.23 2.93; O 1.81 -1.47 1.86; Zn -2.76 0.07 -1.15; O -2.74 1.37 0.29; O 0.99 -2.01 -2.46"}, "cell's_gap_eV": {"r²SCAN": 1.24, "HSE06": 2.34, "DD-PBE0": 3.2, "HISS": 3.27, "HSE06, relaxed": 2.38}, "calculated_static_permittivity_in_the_correction": 13.8, "charges": [{"charge": "+1", "starting_structures": "27", "hydrogen_is": "H on metal", "hydrogen": [{"nearest_O_Å": 2.669, "its_metals": "In at 1.87 Å (4 O), In at 2.10 Å (4 O)", "Bader_charge_e": -0.43}], "from_the_chosen_site_Å": 0.42, "film's_change": {"furthest_move": "Ga by 0.81 Å", "move_over_0.5_Å": "1 Ga", "bonds_made": "1 Ga–O"}, "atoms_within_3.5_Å_xyz": "H 0.00 0.00 0.00; In -0.19 -1.45 1.17; In -0.69 1.86 0.66; O 1.40 1.87 1.29; O -0.29 0.16 2.71; O 0.09 0.73 -2.64; O -1.97 -1.94 0.04; Zn 2.71 0.37 0.50; O -2.53 1.28 -0.01; O 2.03 -1.51 1.47; Zn -2.59 0.01 -1.47; Ga 1.48 -0.40 -2.67; O 2.83 -0.37 -1.37", "H's_wavenumbers_cm⁻¹": [1279, 820, 695], "formation_energy_eV": {"r²SCAN": 2.92, "HSE06": 2.86, "DD-PBE0": 3.23, "HISS": 3.42, "HSE06, relaxed": 2.92}, "of_which_the_images'_correction_in_r²SCAN_eV": 0.09, "to_add_for_a_free_energy_eV": {"for its O, against 0.2 bar of O₂": {"100 °C": -0.38}, "for its H, against 0.05 bar of H₂": {"100 °C": 0.29, "250 °C": 0.41}, "note": "Those two gases can't be in equilibrium together. In H₂, water sets a far lower potential for O, which wasn't calculated."}}, {"charge": "0", "starting_structures": "8, of which 8 gave electrons to the conduction band", "no_form": "r²SCAN found none here, and the hybrids weren't tried."}, {"charge": "−1", "starting_structures": "80, of which 54 gave electrons to the conduction band, 6 trapped their charge elsewhere in the film and 2 went to another place or bonding", "hydrogen_is": "H on metal", "hydrogen": [{"nearest_O_Å": 2.597, "its_metals": "Ga at 1.60 Å (3 O), In at 2.10 Å (4 O)", "Bader_charge_e": -0.47}], "trapped_electrons": {"of_the_highest_filled_level": "In with 4 O has 22% (and gains 0.71 e), In with 4 O has 9% (and gains 0.32 e)", "closest_of_those_metals": "In–In at 3.02 Å, against 3.42 in the perfect film"}, "from_the_chosen_site_Å": 1.54, "film's_change": {"furthest_move": "O by 0.44 Å", "bonds_broken": "1 In–O"}, "atoms_within_3.5_Å_xyz": "H 0.00 0.00 0.00; Ga 0.75 0.74 -1.21; In -0.56 0.15 2.02; O 1.14 -0.75 -2.21; O -2.37 -0.45 0.97; Zn -2.24 -1.30 -0.70; O 2.46 1.16 -0.50; O 1.69 0.00 2.35; O -0.07 2.20 -1.91; O -0.96 -2.45 -1.63; O 0.93 -2.76 1.07; O -2.50 0.20 -1.94; In 0.98 -3.05 -0.99; Zn 2.40 1.90 1.40", "H's_wavenumbers_cm⁻¹": [1752, 729, 627], "trapped_electrons'_Kohn–Sham_level_eV": {"r²SCAN": 0.33, "HSE06": -0.04, "DD-PBE0": -0.75, "HISS": -0.36, "HSE06, relaxed": -0.32}, "formation_energy_eV": {"r²SCAN": 4.91, "HSE06": 4.57, "DD-PBE0": 4.27, "HISS": 4.63, "HSE06, relaxed": 4.51}, "of_which_the_images'_correction_in_r²SCAN_eV": 0.08, "to_add_for_a_free_energy_eV": {"for its O, against 0.2 bar of O₂": {"100 °C": -0.38}, "for its H, against 0.05 bar of H₂": {"100 °C": 0.31}, "note": "Those two gases can't be in equilibrium together. In H₂, water sets a far lower potential for O, which wasn't calculated."}}], "level_(+1/−1)_from_the_conduction_edge_eV": {"r²SCAN": 0.99, "HSE06": 0.86, "DD-PBE0": 0.52, "HISS": 0.61, "HSE06, relaxed": 0.8}, "stable_charge_at_the_conduction_edge,_before_any_hop": {"r²SCAN": "+1", "HSE06": "+1", "DD-PBE0": "+1", "HISS": "+1", "HSE06, relaxed": "+1"}, "those_methods_agree_on_it": true, "formation_energy_of_this_site's_vacancy_with_no_H,_before_any_settling_elsewhere,_by_charge_eV": {"+2": {"r²SCAN": 3.08, "HSE06": 3.19, "DD-PBE0": 3.95, "HISS": 4.2, "HSE06, relaxed": 3.28}, "0": {"r²SCAN": 3.67, "HSE06": 3.46, "DD-PBE0": 3.5, "HISS": 3.9, "HSE06, relaxed": 3.48}}, "energy_of_filling_it_from_H₂,_for_each_H,_with_electrons_at_the_conduction_edge_eV": {"from charge 0 to +1": {"r²SCAN": -0.75, "HSE06": -0.6, "DD-PBE0": -0.27, "HISS": -0.48, "HSE06, relaxed": -0.56}, "from charge +2 to +1": {"r²SCAN": -0.16, "HSE06": -0.33, "DD-PBE0": -0.71, "HISS": -0.78, "HSE06, relaxed": -0.36}}, "repeats": [{"method": "r²SCAN in VASP 6.6.1, with its usual PAW potentials (In_d, Ga_d, Zn, O and H), at 600 eV and at the same k-point and structures. Where a filled level lies within 0.5 eV of the conduction edge, the lower of a singlet and a triplet is taken. A charged cell's PBEsol start warns of BRMIX, as it begins from neutral atoms. The gases, the alignment, the gap and the edge are VASP's own, the last two from a run at Γ alone.", "cell's_gap_eV": 1.21, "formation_energy_by_charge_eV": {"+1": 3.04, "−1": 4.97}, "level_(+1/−1)_from_the_conduction_edge_eV": 0.97}], "notes": ["At charge −1, in r²SCAN and HSE06, the highest filled level lies over the conduction edge or within 0.3 eV of it, so in a larger cell the band may take its electrons."], "note_on_the_runs": "A run of rough relaxations has up to four, with the time of all and the steps of the longest.", "run_times": ["rough r²SCAN relaxations of a search, in our DFT code, 16 runs (171 atoms): 51 to 446 s each on 8 vCPUs (AMD EPYC, Intel Xeon).", "relaxations with a learned potential, and not DFT, 2 runs (171 atoms): 7 to 8 s each on one shared H100.", "rough r²SCAN relaxations of a search, in our DFT code, 26 runs (171 atoms): 118 to 1,425 s each on 4 vCPUs (AMD EPYC, Intel Xeon).", "r²SCAN relaxation and single point, in our DFT code, 2 runs (171 atoms): 266 to 325 s each on 8 vCPUs (AMD EPYC).", "single points in HSE06, DD-PBE0, HISS, with the search for lower states, in our DFT code, 2 runs (171 atoms): 41 to 52 s each on one H100.", "HSE06 relaxation and single point, in our DFT code, 2 runs (171 atoms): 27 to 28 s each on one H200.", "r²SCAN force constants by finite differences, in our DFT code, 3 runs (171 atoms): 214 to 299 s each on 8 vCPUs (AMD EPYC).", "HSE06 relaxation and single point, in our DFT code (171 atoms): 24 s on one H100.", "the molecule O₂ in each method, in our DFT code (2 atoms): 291 s on 8 vCPUs (AMD EPYC).", "the molecule H₂ in each method, in our DFT code (2 atoms): 179 s on 8 vCPUs (AMD EPYC).", "r²SCAN relaxation and single point, in our DFT code (171 atoms): 14 s on one H200.", "single points in HSE06, DD-PBE0, HISS, with the search for lower states, in our DFT code (171 atoms): 39 s on one H200.", "single points in r²SCAN, HSE06, DD-PBE0, HISS, with the search for lower states, in our DFT code (171 atoms): 123 s on one H200.", "single points in HSE06, with the search for lower states, in our DFT code (171 atoms): 37 s on one H200."]}